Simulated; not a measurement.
{"formula": "Fr3Pb2F7", "space_group": "I4/mmm", "property": "refractive index and optical absorption", "method": {"name": "r²SCAN by independent particles, moved to HSE06's gap, without excitons, local fields, phonons or spin–orbit coupling", "program": "dft", "known_error": "In our tests on 54 crystals with direct gaps over 1.2 eV, it missed the refractive index measured below the gap by 3% on average, while Abbe numbers were about a quarter too high, and absorption near the edge was often only half the measured."}, "notes": ["If p, d or f levels of Pb form a band edge, spin–orbit coupling mixes them, which can shrink the spread between polarisations.", "The onsets share the error of HSE06's gap. In our tests on ten halides of Tl or Pb, HSE06 without spin–orbit coupling missed the measured gap by 0.3 eV on average, either way.", "In our tests on five halides of Tl or Pb, HSE06's gap with the coupling was 0.4 to 1.0 eV narrower than the measured one.", "Coordinates of k are in the reciprocal axes of the conventional cell.", "The remaining notes are on the crystal's structure and ground state.", "Nearly all the compounds of Fr from which the hull is built are copies of like elements' compounds, so a missing competing phase is likelier than usual.", "Without spin–orbit coupling, the gap in r²SCAN of a halide of Tl or Pb is typically about 10% too narrow.", "With spin–orbit coupling a gap in r²SCAN is usually too narrow, so it needn't be nearer the real one than the gap without."], "caution": "Some of these results are doubtful; see the notes after them.", "structure": {"cell": {"a": 4.851, "c": 24.954}, "sites": [["Fr", "2a", 0, 0, 0], ["Fr", "4e", 0, 0, 0.1866], ["Pb", "4e", 0, 0, 0.4015], ["F", "2b", 0, 0, 0.5], ["F", "4e", 0, 0, 0.3053], ["F", "8g", 0, 0.5, 0.0979]], "relaxed_in": "r²SCAN", "starting_structure": "a guess, made by putting other elements into another crystal's structure, with its cell estimated from like compounds, by learned potentials and a fit to DFT's volumes"}, "values": {"refractive_index_at_long_wavelengths": 1.69, "electronic_permittivity": 2.85, "refractive_index_at_589_nm": 1.72, "birefringence_at_long_wavelengths": 0.004, "birefringence_at_589_nm": 0.007, "abbe_number": 30, "onset_of_direct_absorption_at_1_per_μm_eV": 4.26, "onset_above_band_gap_eV": 0.02, "onset_of_direct_absorption_at_10_per_μm_eV": 5.23, "direct_absorption_at_589_nm_per_μm": 0, "efficiency_of_an_ideal_solar_cell_0.5_μm_thick_by_direct_absorption_percent": 0.0}, "ground_state": {"method": "r²SCAN", "program": "dft", "energy_above_hull_meV_per_atom": 1, "magnetic_order": "none"}, "notes_on_the_results": {"notes": ["Every transition is moved up by 0.66 eV, which makes the least direct gap 4.25 eV, as in HSE06. That is also its band gap, to within 0.02 eV.", "The transition across r²SCAN's least direct gap, at the zone-boundary point k = (0.5, 0.5, 0), is allowed: its Kane energy 2|p|²/m is 2.45 eV, as a mean over polarisations (3.7 across c and 0.00 along c).", "Some polarisation reaches 1 per μm at 4.25 eV, and at 4.65 eV all of them do, a spread of 0.41 eV. By axis, it is first reached at 4.25 eV across c and 4.65 eV along c.", "Up to 11 eV, the mean ε₂, smoothed by 0.1 eV, has peaks of 2.5 at 6.2 eV and 2.2 at 8.2 eV.", "Spin–orbit coupling, which is left out, narrows the least direct gap by 0.92 eV, and may move the onsets by as much."]}, "run_times": {"this_property": ["HSE06 single point with band energies (12 atoms, 25 k-points, bands at 5 k-points): 16 s on 16 vCPUs (Intel Xeon).", "r²SCAN single point with independent-particle optics, 2 runs (12 atoms, 64 k-points): 11 s (1 k-point for the optics, 28 empty bands) and 82 s (55 empty bands, k·p interpolation between the k-points) on 4 vCPUs (AMD EPYC).", "Together these used 10 vCPU-minutes."]}}